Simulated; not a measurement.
{"formula": "HgZnSe2", "space_group": "Pmn2_1", "property": "band gap under pressure", "method": {"name": "r²SCAN+rVV10, from cells of slightly less and more volume with the shape and atoms relaxed, at 0 K", "program": "dft", "known_error": "In our tests of r²SCAN on nine mostly stiff crystals without moments, the gap's dE/d ln V was on average 1.0 eV from the measured one and its dE/dP 7 meV per GPa, though a soft crystal's error per GPa can be many times that."}, "notes": ["The slopes leave out spin–orbit coupling, which can change them."], "caution": "The crystal's structure or ground state is in some doubt; see the notes after the results.", "values": {"gap_slope_with_pressure_meV_per_GPa": 39.9, "gap_slope_with_log_volume_eV": -2.34, "least_direct_gap_slope_with_log_volume_eV": -2.34, "hydrostatic_bulk_modulus_GPa": 58.7}, "structure": {"cell": {"a": 4.133, "b": 8.349, "c": 5.893}, "sites": [["Hg", "2a", 0, 0.1431, 0], ["Zn", "2a", 0, 0.6184, 0.0017], ["Se", "2a", 0, 0.3952, 0.7301], ["Se", "2a", 0, 0.864, 0.7813]], "relaxed_in": "r²SCAN+rVV10", "starting_structure": "a calculated one from the Alexandria database"}, "ground_state": {"method": "r²SCAN+rVV10", "program": "dft", "energy_above_hull_meV_per_atom": 24, "band_gap_eV": 0.34, "band_gap_with_spin_orbit_eV": 0.28, "magnetic_order": "none"}, "notes_on_the_results": {"notes": ["With 1% less and more volume (steps of 0.01 in ln V), and the shape and atoms relaxed, the pressure changes by +0.60 and −0.57 GPa, which is a bulk modulus of 58.7 GPa. Each 1% of volume changes a by 0.38%, b by 0.31% and c by 0.31%.", "The r²SCAN+rVV10 gap changes by +23 meV when squeezed and by −23 meV when stretched, so dE/d ln V is −2.34 eV and dE/dP is 39.9 meV per GPa.", "The gap stays direct, so the least direct gap has nearly the same slope.", "The remaining notes are on the crystal's structure and ground state.", "Another structure of this formula, one from Alexandria in space group I-42d, lies 7 meV per atom below the crystal.", "In r²SCAN+rVV10, a gap as narrow as this crystal's is often half the real one, or less."]}, "run_times": {"this_property": ["r²SCAN+rVV10 relaxation in a fixed cell, 6 runs (8 atoms, 210 k-points): from 13 s (1 step) to 27 s (5 steps) on 16 vCPUs, summing to 2.2 min.", "r²SCAN+rVV10 single point with band energies, 3 runs (8 atoms, 108 k-points, bands at 42 k-points): 19 to 22 s each on 4 vCPUs (AMD EPYC), summing to 61 s.", "Together these used 40 vCPU-minutes."]}}